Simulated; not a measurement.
{"formula": "BaFeSi4O10", "space_group": "P4/ncc", "property": "the elastic constants, and the bulk, shear and Young's moduli", "method": {"name": "small strains, starting from the crystal as relaxed in r²SCAN", "program": "our DFT code", "run_in": "r²SCAN", "as_run": ["Our DFT code strained the relaxed crystal, in r²SCAN."], "by_quantity": ["bulk modulus: r²SCAN, Hill's mean"], "in_general": "The cell is strained slightly along each independent direction, its atoms are relaxed, and the elastic constants are read from the stresses, in the ground state's own method and magnetic order. The moduli are Hill's means for a dense polycrystal at 0 K. They say how a perfect crystal gives at first, and nothing of when it yields or breaks. Our DFT code, VASP or ABINIT gives the forces and stresses, and our own scripts fit the constants to them. Outside our DFT code they also relax the atoms, and they correct VASP's stress for its cutoff."}, "notes": ["Our DFT code strained the relaxed crystal, in r²SCAN."], "values": {"bulk_modulus_in_GPa": 90, "shear_modulus_in_GPa": 29, "Young's_modulus_in_GPa": 78}, "structure": {"origin_choice": 2, "cell": {"a": 7.531, "c": 16.211}, "sites": [["Ba", "4b", 0.75, 0.25, 0], ["Fe", "4c", 0.25, 0.25, 0.092], ["Si", "16g", 0.0173, 0.0659, 0.3454], ["O", "8f", 0.5288, 0.4712, 0.25], ["O", "16g", 0.0026, 0.2207, 0.863], ["O", "16g", 0.0251, 0.1139, 0.0905]], "relaxed_in": "r²SCAN", "starting_structure": "a measured one from the Crystallography Open Database"}, "notes_on_the_results": {"notes": ["Elastic constants in GPa (atoms relaxed under strains of about 1%, x along a and y in the plane of a and b): C₁₁ = 168, C₁₂ = 97.4, C₁₃ = 61.0, C₃₃ = 94.3, C₄₄ = 19.1, C₆₆ = 46.0.", "A polycrystal, by Hill's mean: bulk modulus 90.2 GPa, shear modulus 28.8 GPa, Young's modulus 78.1 GPa, Poisson's ratio 0.36."]}, "run_times": {"this_calculation": ["Our DFT code, r²SCAN relaxation in a fixed cell for the elastic constants, 5 runs (64 atoms, 32 k-points, spin-polarised): from 67 s (2 steps) to 3.5 min (7 steps) on 16 vCPUs (AMD EPYC), summing to 13 min."]}}